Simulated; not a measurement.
{"material": "amorphous AlScO₃ on In₂AsP", "family": "amorphous insulators on silicon, germanium and other cubic channels", "design": {"channel": "In2AsP", "host": "Al", "guest": "Sc", "share": 0.5, "nitrogen": 0}, "what": "one cell of amorphous AlScO₃", "formula": "Al23Sc23O69", "method": "Quenched from the melt with the learned potential PET-MAD, which also gave the vibrations, and relaxed with its cell in r²SCAN (our DFT code). The gap with vibrations is from one snapshot, so its difference from the gap at rest is noisy. A gap is at Γ. It passes over one filled level for every 20 anions, and up to as many empty ones that are spread over fewer than ten atoms. Our DFT code is version 0.2.0, and VASP is version 6.6.1, in our patched build r10. PET-MAD gives forces in two ways, as the gradient of its energy and by a quicker direct prediction, which needn't agree with it. This cell was quenched with the gradient, and the glasses in the method's own check against measurements with the direct forces. The optical permittivity is from r²SCAN in VASP.", "check_against_measurements": {"summary": "This method failed its check, against internal photoemission from one group on 12 channels and photoemission from seven groups on silicon. Between channels, a change in the insulator's conduction edge over the channel's valence edge was 0.68 eV off (root mean square), where 0.5 was allowed and predicting no change gives 0.70. A change of insulator was 0.69 eV off for electrons, against 0.64, and 0.87 for holes, against 0.92. Without silica, both were about twice as far off as predicting no change. Against internal photoemission, the conduction edges of insulators other than silica lay 0.5 eV too low on silicon, on average, and 0.5 eV too high on germanium. Barriers for holes were 0.7 eV too high on average, and Al₂O₃'s and HfO₂'s on silicon 0.9 to 2.3 eV too high. Nine of the alloy channels weren't compared, SiGe among them. The channel's gap, which the barrier for electrons subtracts, is unchecked, as are the density, the permittivity and the bonds.", "properties": {}}, "caveats": ["By our own rule, a cell is partly crystallised if its cations' strongest Bragg peak is over half a perfect crystal's. Glassy ones have 0.15 to 0.4 of it, and some lie between.", "The hybrid's gaps of these glasses can miss those of real films by about 2 eV either way. Silica's is 9.9 eV against a measured 8.9 (Afanas'ev and Stesmans, 2000)."], "quench_ps": 14.7, "partly_crystallised": false, "density_g_cm3": 3.397, "optical_permittivity_zz": 3.424, "gap_ev": {"r2scan": 4.402, "hse06": 5.593, "dielectric_dependent_pbe0": 6.766, "dielectric_dependent_pbe0_with_vibrations": 6.627}, "cations": {"Al": {"anions_around": 4.522, "median_bond_angstrom": 1.8}, "Sc": {"anions_around": 5.913, "median_bond_angstrom": 2.104}}, "largest_force_left_ev_angstrom": 0.031, "structure_from_learned_potential": {"lattice_angstrom": [[11.04, 0.0, 0.0], [0.0, 11.04, 0.0], [0.0, 0.0, 11.04]], "sites_fractional": [["Al", 0.7665, 0.8476, 0.3342], ["O", 0.3335, 0.2501, 0.6454], ["O", 0.7559, 0.263, 0.4049], ["O", 0.2706, 0.3988, 0.4624], ["O", 0.0559, 0.96, 0.4981], ["O", 0.4664, 0.751, 0.5712], ["Al", 0.194, 0.474, 0.1095], ["Al", 0.2624, 0.1994, 0.044], ["O", 0.552, 0.2308, 0.5178], ["Sc", 0.7764, 0.8972, 0.9992], ["O", 0.3109, 0.3595, 0.1105], ["O", 0.2494, 0.6227, 0.6007], ["Sc", 0.9835, 0.5768, 0.9578], ["Sc", 0.2957, 0.7958, 0.1835], ["Sc", 0.1588, 0.8771, 0.9551], ["O", 0.1373, 0.3997, 0.6836], ["O", 0.8087, 0.6517, 0.1882], ["Sc", 0.7901, 0.503, 0.7612], ["O", 0.6579, 0.1741, 0.1803], ["O", 0.1428, 0.1055, 0.6568], ["Al", 0.743, 0.2848, 0.0875], ["Al", 0.1976, 0.288, 0.5602], ["O", 0.9056, 0.9964, 0.0859], ["O", 0.7509, 0.0032, 0.3794], ["Al", 0.785, 0.613, 0.5099], ["Al", 0.3468, 0.5315, 0.5072], ["O", 0.044, 0.601, 0.1503], ["O", 0.1713, 0.193, 0.1877], ["O", 0.4597, 0.8798, 0.1789], ["O", 0.4155, 0.1445, 0.0228], ["O", 0.786, 0.336, 0.6953], ["O", 0.8261, 0.7544, 0.4562], ["O", 0.1258, 0.7081, 0.8843], ["O", 0.2454, 0.1594, 0.44], ["Sc", 0.7126, 0.1103, 0.526], ["Sc", 0.285, 0.6371, 0.9212], ["O", 0.6878, 0.5487, 0.395], ["O", 0.6517, 0.9379, 0.5753], ["O", 0.2599, 0.8931, 0.6454], ["Al", 0.0444, 0.538, 0.3009], ["Al", 0.4358, 0.486, 0.153], ["O", 0.0746, 0.6334, 0.4196], ["Sc", 0.0123, 0.2788, 0.2645], ["O", 0.0653, 0.9367, 0.8051], ["O", 0.2429, 0.9478, 0.2774], ["O", 0.6026, 0.7847, 0.3642], ["Sc", 0.8205, 0.0776, 0.2257], ["Al", 0.7857, 0.2163, 0.8046], ["O", 0.431, 0.1478, 0.2828], ["O", 0.387, 0.7188, 0.7941], ["Al", 0.5874, 0.7837, 0.165], ["Al", 0.1082, 0.9347, 0.6473], ["Sc", 0.5386, 0.143, 0.8743], ["Sc", 0.5518, 0.6546, 0.7066], ["O", 0.899, 0.5113, 0.5574], ["Al", 0.4954, 0.4323, 0.869], ["O", 0.6128, 0.5369, 0.8352], ["O", 0.396, 0.617, 0.3835], ["Sc", 0.2981, 0.3009, 0.3033], ["Al", 0.5358, 0.8691, 0.4919], ["Al", 0.6894, 0.9376, 0.7292], ["O", 0.1431, 0.4217, 0.2539], ["Al", 0.3319, 0.048, 0.3648], ["O", 0.706, 0.4219, 0.1614], ["O", 0.0349, 0.7722, 0.6306], ["O", 0.9536, 0.5938, 0.7754], ["O", 0.546, 0.6232, 0.193], ["O", 0.1677, 0.052, 0.0082], ["O", 0.7088, 0.8907, 0.1824], ["O", 0.8229, 0.4991, 0.9479], ["O", 0.8846, 0.1398, 0.5675], ["O", 0.9856, 0.1042, 0.318], ["O", 0.7168, 0.6315, 0.6475], ["O", 0.211, 0.2499, 0.8977], ["O", 0.6042, 0.9945, 0.9751], ["O", 0.8863, 0.2451, 0.146], ["Sc", 0.519, 0.056, 0.1392], ["O", 0.112, 0.83, 0.1246], ["Sc", 0.0845, 0.125, 0.8402], ["Sc", 0.0876, 0.0139, 0.181], ["Sc", 0.0676, 0.5752, 0.6185], ["O", 0.4646, 0.398, 0.2862], ["O", 0.6199, 0.7514, 0.0094], ["Sc", 0.5839, 0.2707, 0.3363], ["Sc", 0.0018, 0.7975, 0.4433], ["O", 0.0491, 0.2772, 0.474], ["O", 0.4717, 0.4831, 0.6004], ["O", 0.6877, 0.1004, 0.7426], ["O", 0.6995, 0.2476, 0.9396], ["O", 0.9115, 0.7546, 0.9916], ["O", 0.1389, 0.4749, 0.9571], ["O", 0.9317, 0.1906, 0.848], ["O", 0.344, 0.4761, 0.843], ["Al", 0.4758, 0.3225, 0.6263], ["Al", 0.0203, 0.1135, 0.4827], ["O", 0.9317, 0.8438, 0.2776], ["O", 0.4231, 0.9808, 0.4766], ["Sc", 0.8736, 0.3277, 0.5266], ["O", 0.3227, 0.8116, 0.9984], ["Al", 0.5486, 0.6269, 0.3548], ["O", 0.5965, 0.8185, 0.776], ["Al", 0.2093, 0.3903, 0.8277], ["Al", 0.9558, 0.7459, 0.1504], ["Sc", 0.3412, 0.0647, 0.636], ["Al", 0.7821, 0.5136, 0.2635], ["O", 0.4341, 0.0194, 0.7864], ["O", 0.817, 0.8942, 0.8128], ["O", 0.5194, 0.3035, 0.7817], ["O", 0.3066, 0.5926, 0.1157], ["Al", 0.3261, 0.7529, 0.6482], ["Sc", 0.6714, 0.5683, 0.0269], ["O", 0.5187, 0.4576, 0.0223], ["Sc", 0.4832, 0.8648, 0.9003], ["Sc", 0.9561, 0.7826, 0.7966], ["O", 0.916, 0.4461, 0.3178]]}, "structure_after_r2scan": {"lattice_angstrom": [[11.13, 0.275, -0.05], [0.275, 10.881, -0.252], [-0.05, -0.252, 11.146]], "sites_fractional": [["Al", 0.7712, 0.8195, 0.3196], ["O", 0.3369, 0.245, 0.6344], ["O", 0.7675, 0.2469, 0.4033], ["O", 0.2731, 0.3939, 0.4556], ["O", 0.0748, 0.9505, 0.4938], ["O", 0.4618, 0.7506, 0.5741], ["Al", 0.183, 0.4926, 0.1093], ["Al", 0.2642, 0.2083, 0.0382], ["O", 0.5674, 0.2239, 0.5176], ["Sc", 0.7657, 0.8863, 0.0053], ["O", 0.3042, 0.3707, 0.1069], ["O", 0.2463, 0.6209, 0.6036], ["Sc", 0.9795, 0.5796, 0.9557], ["Sc", 0.3136, 0.7989, 0.173], ["Sc", 0.1783, 0.8911, 0.9377], ["O", 0.1392, 0.4007, 0.6789], ["O", 0.7427, 0.6752, 0.2107], ["Sc", 0.7953, 0.5049, 0.7562], ["O", 0.6613, 0.1732, 0.1902], ["O", 0.1407, 0.1054, 0.6611], ["Al", 0.7431, 0.2758, 0.0961], ["Al", 0.2006, 0.2922, 0.5523], ["O", 0.9208, 0.9653, 0.111], ["O", 0.7802, 0.9784, 0.3881], ["Al", 0.7791, 0.6, 0.5064], ["Al", 0.3449, 0.5272, 0.5074], ["O", 0.0472, 0.6165, 0.1407], ["O", 0.1783, 0.2048, 0.1856], ["O", 0.4692, 0.8816, 0.17], ["O", 0.4178, 0.1484, 0.0316], ["O", 0.7818, 0.3302, 0.6997], ["O", 0.819, 0.7369, 0.4518], ["O", 0.1288, 0.7199, 0.882], ["O", 0.2227, 0.1482, 0.4458], ["Sc", 0.7305, 0.0942, 0.528], ["Sc", 0.285, 0.6365, 0.9193], ["O", 0.6717, 0.5383, 0.3957], ["O", 0.6514, 0.933, 0.5781], ["O", 0.254, 0.8901, 0.6731], ["Al", 0.0312, 0.5616, 0.2909], ["Al", 0.4293, 0.4883, 0.1458], ["O", 0.0674, 0.63, 0.4288], ["Sc", 0.0093, 0.2915, 0.2716], ["O", 0.0566, 0.9486, 0.8071], ["O", 0.2558, 0.9554, 0.2708], ["O", 0.5888, 0.7849, 0.3652], ["Sc", 0.8293, 0.0717, 0.2452], ["Al", 0.78, 0.2174, 0.8124], ["O", 0.4304, 0.1494, 0.2969], ["O", 0.3918, 0.7103, 0.7946], ["Al", 0.598, 0.7736, 0.1719], ["Al", 0.1025, 0.9351, 0.6497], ["Sc", 0.5371, 0.1431, 0.8837], ["Sc", 0.5506, 0.6472, 0.7014], ["O", 0.8956, 0.4997, 0.5599], ["Al", 0.4932, 0.4322, 0.8586], ["O", 0.6118, 0.5298, 0.8295], ["O", 0.3869, 0.6116, 0.3881], ["Sc", 0.3023, 0.3111, 0.2892], ["Al", 0.5324, 0.8663, 0.4994], ["Al", 0.6864, 0.9324, 0.7324], ["O", 0.1331, 0.4347, 0.2491], ["Al", 0.3335, 0.051, 0.3731], ["O", 0.7059, 0.4277, 0.1487], ["O", 0.0263, 0.7785, 0.634], ["O", 0.9558, 0.5974, 0.7741], ["O", 0.5195, 0.6265, 0.1921], ["O", 0.1709, 0.0665, 0.0011], ["O", 0.7021, 0.9032, 0.1862], ["O", 0.8225, 0.5066, 0.9416], ["O", 0.9045, 0.1285, 0.5638], ["O", 0.0017, 0.1054, 0.3169], ["O", 0.7136, 0.6253, 0.6438], ["O", 0.217, 0.2524, 0.89], ["O", 0.6061, 0.9938, 0.9765], ["O", 0.8864, 0.2352, 0.155], ["Sc", 0.5255, 0.0537, 0.1461], ["O", 0.1338, 0.8469, 0.109], ["Sc", 0.0805, 0.1369, 0.8387], ["Sc", 0.1089, 0.031, 0.1778], ["Sc", 0.0639, 0.5745, 0.6131], ["O", 0.4668, 0.395, 0.273], ["O", 0.6241, 0.7481, 0.0104], ["Sc", 0.5881, 0.2718, 0.3463], ["Sc", 0.9887, 0.7982, 0.451], ["O", 0.0468, 0.2869, 0.4728], ["O", 0.4692, 0.4738, 0.5995], ["O", 0.6934, 0.0966, 0.7465], ["O", 0.6952, 0.2445, 0.9484], ["O", 0.9098, 0.7537, 0.993], ["O", 0.1414, 0.4819, 0.9514], ["O", 0.9274, 0.2074, 0.8592], ["O", 0.3417, 0.4741, 0.8323], ["Al", 0.4789, 0.3114, 0.6242], ["Al", 0.0509, 0.1116, 0.4772], ["O", 0.9368, 0.8018, 0.2771], ["O", 0.4155, 0.9813, 0.4894], ["Sc", 0.8748, 0.3124, 0.538], ["O", 0.3338, 0.8122, 0.9916], ["Al", 0.5341, 0.6283, 0.3531], ["O", 0.5974, 0.8139, 0.7746], ["Al", 0.2104, 0.3924, 0.8221], ["Al", 0.9861, 0.7976, 0.1293], ["Sc", 0.3334, 0.0589, 0.65], ["Al", 0.7617, 0.5241, 0.2605], ["O", 0.4349, 0.0196, 0.7947], ["O", 0.8097, 0.8895, 0.8234], ["O", 0.5193, 0.2941, 0.7784], ["O", 0.2988, 0.6026, 0.1118], ["Al", 0.3249, 0.7481, 0.6546], ["Sc", 0.6629, 0.5599, 0.015], ["O", 0.5081, 0.461, 0.0118], ["Sc", 0.4891, 0.8607, 0.9037], ["Sc", 0.9602, 0.7888, 0.8021], ["O", 0.9057, 0.4715, 0.3]]}, "run_times": ["r²SCAN and HSE06 on the channel's crystal in our DFT code (8 atoms): 118 s on 16 vCPUs (AMD EPYC).", "melt and quench of the insulator on the channel with PET-MAD, 10 runs (265 atoms): 601 to 2,097 s each on 16 vCPUs (AMD EPYC, Intel Xeon).", "r²SCAN relaxation of the stack in our DFT code, 10 runs (265 atoms): 243 to 558 s each on 16 vCPUs (AMD EPYC, Intel Xeon).", "melt, quench and vibrations of the glass with PET-MAD, on its energy's gradient, 6 runs (115 atoms): 4,262 to 4,514 s each on 4 vCPUs (AMD EPYC).", "r²SCAN relaxation of the glass in our DFT code, 6 runs (115 atoms): 136 to 219 s each on 16 vCPUs (AMD EPYC, Intel Xeon).", "levels of the glass in our DFT code, once with HSE06 and twice with dielectric-dependent PBE0, 6 runs (115 atoms): 196 to 731 s each on 16 vCPUs (AMD EPYC, Intel Xeon)."]}